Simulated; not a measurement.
{"formula": "NpBr3F", "space_group": "Ima2", "property": "relaxed structure and formation energy", "method": {"name": "r²SCAN+rVV10", "program": "dft", "known_error": "On compounds of Pa to Cm in our tests, with or without rVV10, it missed over 50 measured formation enthalpies by 0.07 to 0.08 eV per atom and 147 volumes by 2.2% on average."}, "notes": ["A learned potential took the relaxation's first steps, and DFT finished it. No distortion of lower symmetry was looked for, except any that an order of spins or orbitals brings, so the crystal may be unstable against one.", "The values with spin–orbit coupling rest on a further run, with no atom moved and the spins started along c. All the others leave it out. With Pa to Cm we haven't tested the coupling's effect on the formation energy against measurement, and it can differ much between functionals and between programs.", "The hull is built from a list of measured and predicted phases of these elements, in the same method. Most of those were relaxed by a learned potential and then loosely by DFT, which in a few left the potential's cell as it was.", "In our tests the cohesive energies of Th to Cm missed by up to 1 eV per atom.", "A label such as Br1 counts that element's sites, in the structure's order.", "The formation energy is relative to α-Np, solid Br₂ and F₂ molecules.", "Our list of phases has no other structure of this formula, so none was compared.", "A partly filled 5f shell has several states in r²SCAN, and a calculation can end in one that is up to 0.1 eV per atom above the lowest, with another gap and another ranking of the magnetic orders.", "The moments on neptunium are the spins alone, without the orbital moment, which opposes the spin and is usually as large or larger. The real moments on neptunium, and their order, may be quite different, or they may vanish.", "Neptunium has no stable isotope, so this crystal is radioactive.", "r²SCAN+rVV10 can choose the wrong magnetic order, or give one to a crystal that really has none."], "values": {"formation_energy_eV_per_atom": -2.153, "energy_above_hull_meV_per_atom": 45, "cohesive_energy_eV_per_atom": 4.2, "band_gap_eV": 1.1, "gap_is_direct": false, "least_direct_gap_eV": 1.17, "density_g_per_cm3": 5.89, "volume_Å3_per_atom": 27.97, "magnetic_order": "ferromagnetic", "kind_of_order_is_decided_in_this_method": true, "net_moment_μB_per_formula_unit": 3.0, "formation_energy_with_spin_orbit_eV_per_atom": -2.148, "band_gap_with_spin_orbit_eV": 1.04, "dimensions_of_bonding": 3, "is_polar": true, "nearest_neighbours_Å": {"Np–F": 2.02, "Np–Br": 2.77}, "neighbours": {"Np": "1 F at 2.02 Å and 6 Br at 2.77 to 3.08 Å", "Br1": "2 Np at 2.77 and 3.08 Å (115° apart)", "Br2": "2 Np at 2.87 and 2.89 Å (104° apart)", "F": "1 Np at 2.02 Å"}, "lowest_mixture_of_other_formulas": [{"formula": "NpBr4", "space_group": "I4_1/a", "share_of_atoms": 0.75, "formation_energy_eV_per_atom": -1.599, "structure_is_by_analogy": true}, {"formula": "NpF4", "space_group": "C2/c", "share_of_atoms": 0.25, "formation_energy_eV_per_atom": -3.992, "structure_is_from": "the Materials Project"}], "energy_above_that_mixture_meV_per_atom": 45}, "structure": {"cell": {"a": 8.788, "b": 7.957, "c": 8}, "sites": [["Np", "4b", 0.25, 0.069, 0], ["Br", "4b", 0.25, 0.0763, 0.3461], ["Br", "8c", 0.0502, 0.7143, 0.5312], ["F", "4b", 0.25, 0.0285, 0.7506]], "relaxed_in": "r²SCAN+rVV10", "before_relaxation": {"source": "a calculated one from the Alexandria database", "space_group": "Ima2", "cell": {"a": 8.822, "b": 8.543, "c": 8.216}, "sites": [["Np", "4b", 0.25, 0.0639, 0], ["Br", "4b", 0.25, 0.0921, 0.3358], ["Br", "8c", 0.0493, 0.7014, 0.522], ["F", "4b", 0.25, 0.0267, 0.7577]]}}, "notes_on_the_results": {"notes": ["A run with spin–orbit coupling can settle in several states, so it was started both afresh and from the saved density of a run without the coupling. The start from the density gives the values with the coupling, since it ended 58 meV per Np atom below the fresh start, which had a gap of 1.09 eV. These starts can't rule out a still lower state. Each run that read the density was on the DFT code, and its time includes a repeat of the run that saved it.", "Through its 6 Br and 1 F, Np shares edges with 2 Np, and corners with 2 Np.", "The band gap is indirect, from the zone-boundary point k = (0, 0.5, 0.5) to the zone-boundary point k = (1, 0, 0). Both edges of the gap belong to the majority spin. The least direct gap within one spin lies at the zone-boundary point k = (0, 0.5, 0.5). r²SCAN puts the filled 5f levels of neptunium too high and the empty ones too low, so the real gap may be much wider than r²SCAN's, as it was by 1.5 to 2 eV in our tests of three dioxides. Here k is in the reciprocal axes of the conventional cell."]}, "run_times": {"relaxation_and_ground_state": ["The learned potential PET-OMat, first guess at the structure, which DFT may not use (10 atoms): 10 s on 4 vCPUs (AMD EPYC).", "r²SCAN+rVV10 single point, 7 runs: from 48 s (10 atoms, 32 k-points, light settings) to 7.2 min (10 atoms, 32 k-points, spin-polarised) on 4 vCPUs (Intel Xeon), summing to 25 min.", "r²SCAN+rVV10 single point, 13 runs (spin-polarised): from 85 s (10 atoms, 108 k-points, light settings) to 19 min (40 atoms, 48 k-points) on 16 vCPUs (Intel Xeon), summing to 57 min.", "r²SCAN+rVV10 relaxation, 2 runs (10 atoms, 32 k-points, spin-polarised): 3.1 min (7 steps) and 4.3 min (9 steps) on 16 vCPUs (Intel Xeon).", "r²SCAN+rVV10 single point with band energies, 2 runs (10 atoms, 192 k-points, spin-polarised): 3.5 min (bands at 55 k-points) and 4.0 min (bands at 9 k-points) on 16 vCPUs (Intel Xeon).", "r²SCAN+rVV10 single point with band energies (10 atoms, 3×3×3 k-mesh, bands at 12 k-points, spin-polarised): 4.5 min on 4 vCPUs (Intel Xeon).", "r²SCAN+rVV10+SOC single point with band energies (10 atoms, 3×3×3 k-mesh, bands at 12 k-points): 97 s on 16 vCPUs (Intel Xeon).", "r²SCAN+rVV10+SOC single point with band energies (10 atoms, 3×3×3 k-mesh, bands at 12 k-points): 6.7 min on 4 vCPUs (Intel Xeon).", "Together these used 22 vCPU-hours."]}}